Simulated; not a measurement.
{"formula": "Cs2KCoF6", "space_group": "Immm", "property": "relaxed structure and formation energy", "method": {"name": "r²SCAN+U (U = 2.3 eV on Co)", "program": "dft", "known_error": "On oxides and halides with a U in our tests, it missed measured formation enthalpies by 0.03 eV per atom and volumes by 1% on average. Its competing phases and elements may have used one too. Put on one zero, their energies agreed within 0.13 meV per atom in nine of ten, but about one magnetic run in fifty ended in another state."}, "notes": ["A learned potential took the relaxation's first steps, and DFT finished it. No distortion of lower symmetry was looked for, except any that an order of spins or orbitals brings, so the crystal may be unstable against one.", "The hull is built from a list of measured and predicted phases of these elements, in the same method. Most of those were relaxed by a learned potential and then loosely by DFT, which in a few left the potential's cell as it was.", "The energies of the metals with a U, and of O₂, F₂ and Cl₂, each have a shift that is fitted to measured formation enthalpies.", "In our tests on fluorides of Cr and Co, the method favoured the metal's higher valence by about 0.2 eV per metal atom, which bears on the energy above the hull.", "A label such as F1 counts that element's sites, in the structure's order.", "The formation energy is relative to bcc Cs, bcc K, Co's fitted energy and F₂'s fitted energy.", "Our list of phases has no other structure of this formula, so none was compared.", "Its gap is called direct or indirect in the zone of the magnetic cell, which is twice as large as the crystal's primitive cell and folds its bands.", "In our tests on five chlorides and bromides, the gap in r²SCAN with a U was up to 1.5 eV too narrow. We have tested no fluoride, whose gap may be several eV too narrow.", "r²SCAN+U can choose the wrong magnetic order, or give one to a crystal that really has none.", "With a U, an order of the d orbitals can distort a crystal far more than it really does."], "caution": "Some of these results are doubtful; see the notes after them.", "structure": {"cell": {"a": 6.325, "b": 6.371, "c": 9.047}, "sites": [["Cs", "4i", 0, 0, 0.2508], ["K", "2b", 0, 0.5, 0.5], ["Co", "2d", 0.5, 0, 0.5], ["F", "4j", 0.5, 0, 0.2841], ["F", "8n", 0.211, 0.2843, 0]], "relaxed_in": "r²SCAN+U (U = 2.3 eV on Co)", "before_relaxation": {"source": "a calculated one from the Materials Project", "space_group": "Fm-3m", "cell": {"a": 9.037}, "sites": [["Cs", "8c", 0.25, 0.25, 0.25], ["K", "4a", 0, 0, 0], ["Co", "4b", 0.5, 0.5, 0.5], ["F", "24e", 0.291, 0, 0]]}}, "values": {"formation_energy_eV_per_atom": -2.779, "energy_above_hull_meV_per_atom": 0, "band_gap_eV": 2.54, "gap_is_direct": false, "least_direct_gap_eV": 2.57, "density_g_per_cm3": 4.35, "volume_Å3_per_atom": 18.23, "magnetic_order": "antiferromagnetic", "kind_of_order_is_decided_in_this_method": false, "net_moment_μB_per_formula_unit": 0.0, "dimensions_of_bonding": 3, "is_polar": false, "nearest_neighbours_Å": {"Co–F": 1.92, "K–F": 2.57, "Cs–F": 3.18}, "neighbours": {"Cs": "12 F at 3.18 to 3.21 Å [distorted CsF₁₂ cuboctahedron]", "K": "6 F at 2.57 Å [KF₆ octahedron]", "Co": "6 F (4 at 1.92 and 2 at 1.95 Å) [CoF₆ octahedron]", "F1": "1 Co at 1.95 Å, 1 K at 2.57 Å and 4 Cs (2 at 3.18 and 2 at 3.20 Å)", "F2": "1 Co at 1.92 Å, 1 K at 2.57 Å and 4 Cs (2 at 3.19 and 2 at 3.21 Å)"}, "shortest_distances_of_other_pairs_Å": {"Cs–Co": 3.88, "Cs–K": 3.89}, "lowest_mixture_of_other_formulas": [{"formula": "Cs3CoF6", "space_group": "C2/m", "share_of_atoms": 0.667, "formation_energy_eV_per_atom": -2.727, "structure_is_from": "OQMD"}, {"formula": "K3CoF6", "space_group": "P2_1/c", "share_of_atoms": 0.333, "formation_energy_eV_per_atom": -2.748, "structure_is_by_analogy": true}], "energy_above_that_mixture_meV_per_atom": -45}, "notes_on_the_results": {"notes": ["The lowest orders that were compared lie within 1 meV per magnetic atom of each other, so in this method the crystal would order only below about 10 K, if at all, unless other pairs of spins couple more strongly.", "The crystal's structure is within 0.1 Å of space group Fm-3m.", "The crystal's relaxation began in space group Fm-3m with 10 atoms in the primitive cell, and didn't keep that symmetry.", "The magnetic order is undecided, since the lowest states are too close to rank with confidence.", "Occupations of the d shells' natural orbitals, out of 1 for each spin, with U = 2.3 eV on Co: Co, majority 1.00 × 3, 0.99 × 2 and minority 1.00, 0.28, 0.24, 0.11, 0.10.", "The electrons with a U may settle in several states, and this is the lowest that a search found in this cell. The orbitals with a U have less symmetry than the starting structure, and the atoms were free to follow."]}, "run_times": {"relaxation_and_ground_state": ["r²SCAN+U single point, 2 runs (10 atoms, 4×4×4 k-mesh, spin-polarised): 9 s each on 4 vCPUs (AMD EPYC).", "r²SCAN+U search for the lowest filling of the orbitals, 3 runs (spin-polarised, light settings): from 9 s (20 atoms, 9 k-points) to 2.4 min (10 atoms, 16 k-points) on 4 vCPUs (AMD EPYC), summing to 3.4 min.", "r²SCAN+U single point, 15 runs: from 5 s (10 atoms, 4×4×4 k-mesh, light settings) to 24 s (20 atoms, 64 k-points, spin-polarised, light settings) on 4 vCPUs (AMD EPYC), summing to 3.1 min.", "r²SCAN+U relaxation, 3 runs (10 atoms): from 7 s (4×4×4 k-mesh, 5 steps) to 25 s (4×4×4 k-mesh, spin-polarised, 6 steps) on 4 vCPUs (AMD EPYC), summing to 46 s.", "r²SCAN+U relaxation, 4 runs (spin-polarised): from 10 s (10 atoms, 200 k-points, 2 steps) to 21 s (20 atoms, 36 k-points, 6 steps) on 16 vCPUs (AMD EPYC), summing to 63 s.", "r²SCAN+U single point with band energies, 2 runs (20 atoms, 108 k-points, spin-polarised): 20 s (bands at 16 k-points) and 30 s (bands at 63 k-points) on 16 vCPUs (AMD EPYC).", "Together these used 61 vCPU-minutes."]}}